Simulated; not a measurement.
{"formula": "Hf10NiSnSb4", "space_group": "I422", "property": "electric field gradients and quadrupole couplings", "method": {"name": "r²SCAN", "program": "our DFT code", "known_error": "In our tests on 74 crystals, 83 quadrupole couplings of various elements lay typically 10% from the measured ones, and within 25% four times in five, though small ones can be far off."}, "notes": ["The gradients are for atoms at rest. Vzz is the tensor's principal value of largest size. A coupling is the size of eQVzz/h, for the isotope's tabulated quadrupole moment Q (Stone, IAEA, INDC(NDS)-0833, 2021). A site's number counts its element's sites in the structure's order.", "Spin–orbit coupling is left out, which can move the gradients at and beside Hf, Sn and Sb. In our tests it moved some heavy elements' by next to nothing, and Bi's in Bi₂Se₃ by over half.", "The gradient at Ni is less sure than the known error says. In our repeats of gradients over 0.3 × 10²¹ V/m² that passed our other checks, our DFT code's and VASP's sizes differed by over a quarter at 17 of 48 sites of Ni and 12 of 44 of Ir, against 4% of all others."], "caution": "Some of these results are doubtful; see the notes after them.", "values": {"sites": {"Hf1": {"Vzz_1e21_V_per_m2": 1.41, "asymmetry": 0.35, "isotope": "177Hf", "quadrupole_coupling_size_MHz": 115, "highest_NQR_line_MHz": 24.3}, "Hf2": {"Vzz_1e21_V_per_m2": -13.7, "asymmetry": 0.41, "isotope": "177Hf", "quadrupole_coupling_size_MHz": 1116, "highest_NQR_line_MHz": 235}, "Ni": {"Vzz_1e21_V_per_m2": 4.91, "asymmetry": 0.0, "isotope": "61Ni", "quadrupole_coupling_size_MHz": 19.2, "highest_NQR_line_MHz": 9.62}, "Sn": {"Vzz_1e21_V_per_m2": 7.93, "asymmetry": 0.0}, "Sb": {"Vzz_1e21_V_per_m2": 13.8, "asymmetry": 0.71, "Vzz_axis": "at 62° to its shortest bond (to Hf)", "isotope": "121Sb", "quadrupole_coupling_size_MHz": 181, "highest_NQR_line_MHz": 50.2}}}, "structure": {"cell": {"a": 10.959, "c": 5.539}, "sites": [["Hf", "4c", 0, 0.5, 0], ["Hf", "16k", 0.0757, 0.2168, 0.2413], ["Ni", "2a", 0, 0, 0], ["Sn", "2b", 0, 0, 0.5], ["Sb", "8j", 0.1642, 0.6642, 0.25]], "relaxed_in": "r²SCAN", "starting_structure": "a calculated one, made by putting other elements into a structure from the Materials Project or the Crystallography Open Database and relaxing it with the learned potential PET-OMat"}, "ground_state": {"method": "r²SCAN", "program": "our DFT code", "energy_above_hull_meV_per_atom": 24, "magnetic_order": "none"}, "notes_on_the_results": {"notes": ["By Löwdin's projections, Sb's p orbital along the axis of Vzz holds 1.17 electrons, and the two across it 1.24 each on average. These counts move charge from anions to cations, so they compare only between sites with like neighbours, and to about 0.03 electron. In our tests an imbalance of under 0.2 electron followed the gradient poorly.", "At Hf1, Hf2, Ni and Sn, a coarser mesh of k-points may change the gradient by up to a quarter, or by 0.04 × 10²¹ V/m² where it is small."]}, "run_times": {"this_property": ["Our DFT code, r²SCAN single point with electric field gradients, 2 runs (16 atoms): 44 s (320 k-points) and 1.7 min (648 k-points) on 16 vCPUs (Intel Xeon).", "Our DFT code, r²SCAN single point (16 atoms, 320 k-points): 55 s on 16 vCPUs (Intel Xeon).", "Together these used 54 vCPU-minutes."]}}